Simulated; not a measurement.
{"formula": "Sr3Mg2Al4", "space_group": "C2/m", "property": "electric field gradients and quadrupole couplings", "method": {"name": "r²SCAN", "program": "dft", "known_error": "In our tests on 74 crystals, 83 quadrupole couplings of various elements lay typically 10% from the measured ones, and within 25% four times in five, though small ones can be far off."}, "notes": ["The gradients are for atoms at rest. Vzz is the tensor's principal value of largest size. A coupling is the size of eQVzz/h, for the isotope's tabulated quadrupole moment Q (Stone, IAEA, INDC(NDS)-0833, 2021). A site's number counts its element's sites in the structure's order."], "caution": "Some of these results are doubtful; see the notes after them.", "values": {"sites": {"Sr1": {"Vzz_1e21_V_per_m2": -4.19, "asymmetry": 0.07, "isotope": "87Sr", "quadrupole_coupling_size_MHz": 30.9, "highest_NQR_line_MHz": 5.15}, "Sr2": {"Vzz_1e21_V_per_m2": 4.65, "asymmetry": 0.02, "isotope": "87Sr", "quadrupole_coupling_size_MHz": 34.3, "highest_NQR_line_MHz": 5.72}, "Mg": {"Vzz_1e21_V_per_m2": 0.94, "asymmetry": 0.96, "isotope": "25Mg", "quadrupole_coupling_size_MHz": 4.53, "highest_NQR_line_MHz": 1.21}, "Al1": {"Vzz_1e21_V_per_m2": 2.22, "asymmetry": 0.41, "Vzz_axis": "at 81° to its shortest bond (to Al)", "isotope": "27Al", "quadrupole_coupling_size_MHz": 7.88, "highest_NQR_line_MHz": 2.29}, "Al2": {"Vzz_1e21_V_per_m2": 1.44, "asymmetry": 0.03, "Vzz_axis": "at 86° to its shortest bond (to Al)", "isotope": "27Al", "quadrupole_coupling_size_MHz": 5.12, "highest_NQR_line_MHz": 1.54}}}, "structure": {"cell": {"a": 12.012, "b": 4.79, "c": 9.459, "beta": 107.53}, "sites": [["Sr", "2a", 0, 0, 0], ["Sr", "4i", 0.3666, 0, 0.3097], ["Mg", "4i", 0.3287, 0, 0.6609], ["Al", "4i", 0.0807, 0, 0.4243], ["Al", "4i", 0.2679, 0, 0.9387]], "relaxed_in": "r²SCAN", "starting_structure": "a calculated one from the Alexandria database"}, "ground_state": {"method": "r²SCAN", "program": "dft", "energy_above_hull_meV_per_atom": 72, "magnetic_order": "none"}, "notes_on_the_results": {"notes": ["By Löwdin's projections, Al1's p orbital along the axis of Vzz holds 0.84 electrons, and the two across it 0.95 each on average; Al2's p orbital along the axis of Vzz holds 0.83 electrons, and the two across it 0.84 each on average. These counts move charge from anions to cations, so they compare only between sites with like neighbours, and to about 0.03 electron. In our tests an imbalance of under 0.2 electron followed the gradient poorly.", "At Sr1, Sr2 and Mg, a coarser mesh of k-points may change the gradient by up to a quarter, or by 0.04 × 10²¹ V/m² where it is small.", "Where the asymmetry is near 1, Vzz's sign and axis say little."]}, "run_times": {"this_property": ["r²SCAN single point with electric field gradients, 2 runs (9 atoms): 18 s (768 k-points) and 33 s (1,600 k-points) on 16 vCPUs (Intel Xeon).", "r²SCAN single point (9 atoms, 432 k-points): 16 s on 16 vCPUs (Intel Xeon).", "Together these used 18 vCPU-minutes."]}}